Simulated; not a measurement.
{"material": "amorphous Si₂N₂O", "defect": "Si in place of N", "method": "These results are calculated by density functional theory, in the hybrid HSE06 unless a key names another functional. The film is modelled by 6 periodic cells, with no surface, which were chosen from 32 for a low energy, a wide gap and few dangling bonds. First the learned potential PET-MAD-S 1.6 quenched 1 from the melt at about 60 K/ps, with springs to keep hot anions from pairing; learned NEP potentials quenched 5 from the melt at about 4 K/ps and a chosen density, with springs against gas molecules, and the learned PET-MAD-S 1.6 annealed those. r²SCAN then aged each by keeping whichever of over 100 local disturbances lowered it, and r²SCAN+rVV10 relaxed it to zero stress. Plain r²SCAN then relaxed its atoms once more. Each site is a random N atom of a cell. The film only relaxes about the defect, and isn't melted or annealed with it, so an impurity that was there during growth may be bonded otherwise. Our plane-wave PAW DFT code relaxed each charge at fixed volume and spin, first in r²SCAN (500 eV) from distorted starts and from the neighbouring charges' structures, and then in HSE06 (450 eV) from the best of those, at the k-point (¼, ¼, ¼), with Γ too for the band edges. Spin–orbit coupling and zero-point motion are left out. Charged cells have Kumagai and Oba's correction, and vertical levels that of Gake et al., both in our own code, with the film's dielectric constants from perturbation theory in r²SCAN, at Γ in one to three of its cells.", "known_error": "In our tests, mostly on vacancies, H and main-group guests in oxides and nitrides, a site's thermodynamic level in HSE06 moved by 0.05 eV in VASP at the same structures (root mean square), by 0.2 in a cell four times as large, and by 0.2 with 60% more starts, which moved a mean of six sites by 0.1. Most hardly moved, and a few by 1 eV or more. Those starts moved HSE06's vertical levels by 0.4 eV, and formation energies in both HSE06 and r²SCAN by 0.2, apart from two sites in Si₃N₄. Where we compared them, HSE06's gaps of such cells lay from about 1.5 eV under measured ones (SiO₂ and AlN) to about 1 over (Nb₂O₅), so whether a level near an edge is in a real film's gap isn't settled.", "check_against_measurements": "We found no measured level of an identified defect in an amorphous nitride. In HSE06, eleven vertical levels in amorphous oxides were 0.9 eV from measured absorption, photoemission and detrapping energies (root mean square), which misses our bar of 0.6, though an absorption also has the attraction that these leave out. The error in a change was 1.2 eV, against 2.1 for predicting none. HSE06's thermodynamic levels in two silicate glasses failed against redox potentials in melts: under 80% of pairs were in order, and changes were worse than predicting none. A melt compensates each charge and these cells don't, and the errors follow the defect's charge, by about 1 eV for each unit.", "warnings": ["Some of these results are doubtful; see the notes after them."], "definitions": "A level is the Fermi level at which two relaxed charges are equal in energy, whatever barrier lies between them. A vertical level keeps the atoms of its first charge, and has no attraction between electron and hole. Each method's edges are its own highest filled and lowest empty levels of the same cell with nothing added. They can be tail states, and they and the film's own traps can lie on the miscoordinated atoms that a fast quench leaves. U is the level at which a charge gains an electron less that at which it loses one. It is given only at sites where every carrier is on or beside the defect, so its mean needn't be the difference of the mean levels. A carrier counts as spread if under about half of it lies in a sphere of 15 atoms' volume. So small a cell can't hold a shallow, hydrogen-like state. A state with no unpaired electron is spin-restricted. Each method has its own state of each charge, which is the lowest that it found, except that one with a spread carrier has to be 0.7 eV lower to count, and one with a carrier trapped elsewhere 0.5 eV. Charges that weren't tried can be lower, as the film itself can trap further carriers. A bond is any contact within 0.45 Å of the covalent radii's sum that no third atom bridges at over 80°. Formation energies have the Fermi level at the method's own valence edge, and exchange atoms with Si and N₂ molecules. They leave out what the glass itself gained, where undoing the defect shows a gain. An atom's spin or share is that in its Voronoi cell.", "charges_tried": ["+2", "+1", "0", "−1"], "site": "6 of 6", "place_angstrom": [10.17, 7.51, 6.52], "bonds_of_the_N_that_was_there_in_r2scan": "Si at 1.72, Si at 1.76, Si at 1.87 Å", "the_host_cells_atoms_by_number_of_bonds_in_r2scan": {"N": {"3": 44}, "O": {"2": 20, "3": 2}, "Si": {"4": 42, "5": 2}}, "structure_before_relaxing_made_from_the_r2scan_host": {"lattice_angstrom": [[10.602, 0.083, -0.054], [0.084, 11.062, -0.032], [-0.054, -0.032, 10.816]], "positions_angstrom": {"N1": [1.18, 4.73, 6.43], "N2": [1.58, 5.72, 3.87], "N3": [7.95, 3.45, 2.6], "N4": [6.39, 2.63, 0.89], "N5": [0.71, 10.54, 4.69], "N6": [7.68, 6.04, 6.36], "N7": [5.09, 1.87, 3.32], "N8": [0.5, 0.35, 10.41], "N9": [1.75, 10.67, 7.6], "N10": [3.73, 3.99, 5.15], "N11": [10.57, 3.55, 3.62], "N12": [0.47, 1.92, 6.33], "N13": [1.13, 6.64, 10.46], "N14": [5.77, 1.3, 9.47], "N15": [9.42, 2.08, 1.14], "N16": [5.32, 9.5, 9.59], "N17": [10.58, 5.58, 1.64], "N18": [3.13, 9.51, 5.32], "N19": [6.38, 7.42, 2.72], "N20": [7.07, 0.59, 7.64], "N21": [2.62, 10.17, 10.61], "N22": [6.09, 7.38, 8.45], "N23": [8.04, 8.15, 4.47], "N24": [5.72, 9.97, 3.44], "N25": [0.22, 8.9, 9.09], "N26": [7.38, 8.5, 0.16], "N27": [8.34, 10.9, 10.56], "N28": [8.08, 9.09, 7.98], "N29": [3.73, 8.57, 7.42], "N30": [8.54, 4.3, 10.58], "N31": [3.04, 10.73, 2.77], "N32": [9.77, 10.49, 6.89], "N33": [2.86, 6.34, 1.61], "N34": [1.71, 4.02, 0.22], "N35": [4.87, 0.29, 1.04], "N36": [4.46, 8.61, 1.33], "N37": [9.27, 6.07, 4.09], "N38": [8.59, 10.11, 2.65], "N39": [3.58, 7.42, 9.87], "N40": [3.68, 2.65, 10.72], "N41": [8.71, 1.93, 9.42], "N42": [9.44, 1.37, 3.97], "N43": [8.12, 6.32, 1.61], "O44": [0.46, 10.69, 2.09], "O45": [4.87, 2.58, 7.28], "O46": [5.35, 7.4, 5.78], "O47": [2.03, 2.79, 8.4], "O48": [5.41, 4.29, 3.02], "O49": [7.57, 10.56, 5.29], "O50": [3.0, 5.02, 9.05], "O51": [4.33, 0.14, 7.2], "O52": [5.16, 5.25, 7.16], "O53": [7.67, 3.92, 7.96], "O54": [6.46, 3.69, 5.6], "O55": [5.51, 6.3, 0.45], "O56": [1.63, 7.01, 8.02], "O57": [2.65, 6.65, 5.86], "O58": [9.03, 3.58, 5.77], "O59": [1.61, 8.43, 3.27], "O60": [1.81, 1.58, 1.53], "O61": [2.93, 3.52, 2.62], "O62": [3.9, 7.56, 3.81], "O63": [10.26, 3.92, 8.35], "O64": [10.0, 8.79, 0.72], "O65": [9.3, 6.73, 10.06], "Si66": [0.99, 6.46, 6.71], "Si67": [0.83, 3.27, 7.41], "Si68": [1.46, 5.56, 0.87], "Si69": [4.6, 0.22, 2.77], "Si70": [0.49, 0.11, 6.39], "Si71": [4.19, 3.35, 3.59], "Si72": [10.58, 5.25, 3.33], "Si73": [7.97, 6.9, 3.22], "Si74": [5.02, 3.87, 6.34], "Si75": [5.09, 8.48, 2.91], "Si76": [1.33, 10.3, 9.33], "Si77": [4.08, 7.1, 0.64], "Si78": [2.56, 2.9, 1.18], "Si79": [10.09, 2.6, 5.0], "Si80": [8.82, 3.58, 9.04], "Si81": [7.42, 0.81, 9.34], "Si82": [8.55, 9.61, 0.88], "Si83": [2.66, 3.58, 9.68], "Si84": [7.76, 4.31, 6.38], "Si85": [2.15, 9.88, 3.95], "Si86": [10.47, 7.86, 10.28], "Si87": [4.6, 8.18, 8.77], "Si88": [8.03, 3.11, 0.84], "Si89": [3.24, 10.12, 6.94], "Si90": [9.8, 8.94, 7.67], "Si91": [5.43, 1.14, 7.81], "Si92": [4.38, 9.95, 0.17], "Si93": [2.38, 5.04, 5.22], "Si94": [8.05, 10.49, 6.83], "Si95": [1.72, 11.09, 1.07], "Si96": [9.41, 2.57, 2.75], "Si97": [3.81, 7.97, 5.78], "Si98": [6.9, 8.67, 9.28], "Si99": [6.31, 2.99, 2.57], "Si100": [2.34, 6.48, 9.31], "Si101": [8.84, 7.02, 5.48], "Si102": [10.1, 10.91, 3.35], "Si103": [6.14, 6.57, 6.96], "Si104": [2.43, 7.05, 3.11], "Si105": [5.16, 1.74, 0.12], "Si106": [7.42, 9.69, 3.92], "Si107": [9.22, 5.72, 0.52], "Si108": [6.75, 7.16, 1.07], "Si109": [9.57, 1.02, 10.62], "Si110": [10.17, 7.51, 6.52]}}, "gap_in_hse06_ev": 4.62, "gap_in_r2scan_ev": 3.67, "levels": [{"charges": "+2/+1", "above_valence_edge_in_hse06_ev": 0.62, "below_conduction_edge_in_hse06_ev": 4.0, "above_valence_edge_in_r2scan_ev": 0.08}, {"charges": "+1/0", "above_valence_edge_in_hse06_ev": 1.75, "below_conduction_edge_in_hse06_ev": 2.87, "above_valence_edge_in_r2scan_ev": 1.09}, {"charges": "0/−1", "above_valence_edge_in_hse06_ev": 2.23, "below_conduction_edge_in_hse06_ev": 2.39, "above_valence_edge_in_r2scan_ev": 1.54}], "vertical_levels": [{"from_charge": "+2", "to_charge": "+1", "above_valence_edge_in_hse06_ev": 1.54, "below_conduction_edge_in_hse06_ev": 3.08}, {"from_charge": "+1", "to_charge": "+2", "above_valence_edge_in_hse06_ev": -0.22, "below_conduction_edge_in_hse06_ev": 4.84, "notes_on_hse06": ["Here it lies within the valence band."]}, {"from_charge": "+1", "to_charge": "0", "above_valence_edge_in_hse06_ev": 4.44, "below_conduction_edge_in_hse06_ev": 0.18}, {"from_charge": "0", "to_charge": "+1", "above_valence_edge_in_hse06_ev": 0.42, "below_conduction_edge_in_hse06_ev": 4.2}, {"from_charge": "0", "to_charge": "−1", "above_valence_edge_in_hse06_ev": 3.26, "below_conduction_edge_in_hse06_ev": 1.36}, {"from_charge": "−1", "to_charge": "0", "above_valence_edge_in_hse06_ev": 0.84, "below_conduction_edge_in_hse06_ev": 3.78}], "u_by_charge_in_hse06_ev": {"+1": 1.13, "0": 0.48}, "states_in_hse06": [{"charge": "+2", "unpaired_electrons": 1, "carriers": "on or beside the defect", "lowest_of_the_charges_tried_at_fermi_levels": "below 0.62 eV", "formation_energy_in_r2scan_ev": 3.49, "correction_included_in_hse06_ev": 1.21, "bonds_of_the_added_Si": "N at 1.72, N at 1.88, Si at 2.49 Å", "new_bonds_between_anions": ["N5–Si110 at 1.87 Å", "N23–Si110 at 1.72 Å"], "shortest_new_or_shortened_unbridged_contacts_between_the_films_cations": ["Si66–Si101 at 2.33 Å"], "atoms_with_most_spin": [{"atom": "Si110", "spin": 0.21}, {"atom": "Si66", "spin": 0.21, "from_the_added_atom_angstrom": 2.7, "bonds": "O at 1.59, N at 1.75, Si at 2.33 Å"}, {"atom": "Si90", "spin": 0.13, "from_the_added_atom_angstrom": 2.5, "bonds": "N at 1.68, N at 1.73, N at 1.75, Si at 2.49 Å"}], "other_minima": [{"uncorrected_energy_over_this_in_hse06_ev": 0.14, "unpaired_electrons": 1, "carriers": "some trapped elsewhere in the film"}], "unpaired_electrons_tried_in_either_method": [1, 3], "starts": {"HSE06": 2, "r²SCAN": 16}, "largest_force_ev_per_angstrom": 0.034, "relaxed_positions_of_atoms_that_moved_over_0.15_angstrom": {"N5": [0.51, 10.19, 4.8], "N19": [6.8, 8.01, 3.06], "N20": [6.97, 0.63, 7.52], "N23": [9.08, 8.02, 4.7], "N24": [5.56, 10.15, 3.38], "N32": [9.61, 10.75, 6.97], "N37": [9.24, 5.72, 4.05], "N39": [3.61, 7.25, 9.85], "N43": [8.18, 6.48, 1.72], "O46": [5.47, 7.51, 5.83], "O49": [7.51, 10.14, 5.21], "O50": [2.87, 5.0, 8.87], "O54": [6.45, 3.52, 5.64], "O55": [5.61, 6.42, 0.83], "O56": [1.36, 6.88, 7.89], "O57": [3.01, 6.5, 5.83], "O62": [4.01, 7.54, 3.7], "Si66": [0.61, 6.21, 6.65], "Si69": [4.47, 0.33, 2.71], "Si70": [0.43, 0.18, 6.53], "Si72": [10.67, 5.11, 3.3], "Si73": [8.37, 7.02, 3.32], "Si84": [7.72, 4.16, 6.41], "Si90": [9.74, 9.2, 7.78], "Si94": [7.9, 10.47, 6.75], "Si100": [2.26, 6.47, 9.18], "Si101": [9.11, 6.46, 5.6], "Si106": [7.21, 9.75, 3.64], "Si108": [6.84, 7.39, 1.24], "Si110": [10.49, 8.66, 5.47]}}, {"charge": "+1", "unpaired_electrons": 0, "carriers": "on or beside the defect", "lowest_of_the_charges_tried_at_fermi_levels": "above 0.62 eV and below 1.75 eV", "formation_energy_in_r2scan_ev": 3.57, "correction_included_in_hse06_ev": 0.35, "bonds_of_the_added_Si": "N at 1.78, N at 1.93, Si at 2.41, Si at 2.45 Å", "new_bonds_between_anions": ["N5–Si110 at 1.93 Å", "N23–Si110 at 1.78 Å"], "shortest_new_or_shortened_unbridged_contacts_between_the_films_cations": ["Si66–Si101 at 2.32 Å"], "other_minima": [{"uncorrected_energy_over_this_in_hse06_ev": 0.09, "unpaired_electrons": 0}, {"uncorrected_energy_over_this_in_hse06_ev": 0.79, "unpaired_electrons": 2, "carriers": "some trapped elsewhere in the film"}], "unpaired_electrons_tried_in_either_method": [0, 2], "starts": {"HSE06": 3, "r²SCAN": 16}, "largest_force_ev_per_angstrom": 0.026, "relaxed_positions_of_atoms_that_moved_over_0.15_angstrom": {"N5": [0.52, 10.16, 4.8], "N6": [7.64, 5.89, 6.3], "N19": [6.81, 7.99, 3.05], "N20": [6.97, 0.65, 7.53], "N23": [9.03, 8.05, 4.69], "N24": [5.58, 10.14, 3.38], "N32": [9.61, 10.77, 7.0], "N37": [9.28, 5.72, 4.08], "N39": [3.62, 7.26, 9.84], "N43": [8.2, 6.47, 1.74], "O46": [5.48, 7.52, 5.82], "O49": [7.49, 10.19, 5.22], "O50": [2.89, 5.01, 8.89], "O54": [6.43, 3.5, 5.65], "O55": [5.62, 6.42, 0.82], "O56": [1.4, 6.91, 7.87], "O57": [3.06, 6.49, 5.81], "O62": [4.04, 7.52, 3.68], "Si66": [0.65, 6.39, 6.55], "Si69": [4.48, 0.32, 2.71], "Si70": [0.42, 0.18, 6.53], "Si72": [10.69, 5.11, 3.31], "Si73": [8.42, 7.02, 3.34], "Si84": [7.71, 4.15, 6.4], "Si90": [9.76, 9.15, 7.7], "Si100": [2.26, 6.49, 9.16], "Si101": [9.09, 6.49, 5.64], "Si106": [7.24, 9.72, 3.67], "Si108": [6.86, 7.39, 1.25], "Si110": [10.55, 8.54, 5.47]}}, {"charge": "0", "unpaired_electrons": 1, "carriers": "on or beside the defect", "lowest_of_the_charges_tried_at_fermi_levels": "above 1.75 eV and below 2.23 eV", "formation_energy_in_r2scan_ev": 4.66, "bonds_of_the_added_Si": "Si at 2.20, Si at 2.21, Si at 2.29 Å", "atoms_with_most_spin": [{"atom": "Si110", "spin": 0.59}], "unpaired_electrons_tried_in_either_method": [1], "starts": {"HSE06": 1, "r²SCAN": 20}, "largest_force_ev_per_angstrom": 0.025, "relaxed_positions_of_atoms_that_moved_over_0.15_angstrom": {"N1": [1.35, 4.61, 6.39], "N19": [6.22, 7.26, 2.6], "N23": [7.85, 8.06, 4.27], "N25": [0.25, 9.0, 9.22], "N28": [8.05, 9.27, 8.08], "N32": [9.71, 10.82, 7.09], "N37": [9.1, 5.97, 3.97], "N43": [8.04, 6.29, 1.48], "O55": [5.45, 6.32, 0.28], "O56": [1.5, 6.83, 8.05], "O57": [2.87, 6.48, 5.88], "Si66": [1.26, 6.35, 6.59], "Si73": [7.82, 6.79, 3.08], "Si90": [9.8, 9.24, 7.85], "Si93": [2.47, 4.92, 5.13], "Si101": [8.7, 6.99, 5.31], "Si110": [10.48, 8.08, 6.01]}}, {"charge": "−1", "unpaired_electrons": 0, "lowest_of_the_charges_tried_at_fermi_levels": "above 2.23 eV", "formation_energy_in_r2scan_ev": 6.2, "correction_included_in_hse06_ev": 0.17, "bonds_of_the_added_Si": "Si at 2.18, Si at 2.20, Si at 2.29 Å", "unpaired_electrons_tried_in_either_method": [0], "starts": {"HSE06": 1, "r²SCAN": 9}, "largest_force_ev_per_angstrom": 0.029, "relaxed_positions_of_atoms_that_moved_over_0.15_angstrom": {"N1": [1.27, 4.58, 6.43], "N19": [6.24, 7.28, 2.59], "N23": [7.86, 8.06, 4.26], "N28": [8.05, 9.25, 8.08], "N32": [9.72, 10.74, 7.06], "N37": [9.11, 5.97, 3.97], "N43": [8.04, 6.27, 1.48], "O46": [5.45, 7.54, 5.79], "O50": [3.11, 4.99, 9.17], "O55": [5.45, 6.31, 0.29], "O56": [1.66, 6.73, 7.94], "O57": [3.08, 6.49, 5.81], "Si66": [0.61, 6.11, 6.92], "Si73": [7.83, 6.79, 3.09], "Si90": [9.8, 9.13, 7.8], "Si101": [8.73, 7.02, 5.32], "Si110": [10.58, 8.05, 5.93]}}], "notes_on_the_results": {"warnings": ["In Si₃N₄, in both HSE06 and r²SCAN, a longer search lowered a few sites of defects in place of N by 2 eV or more, as the network rebonded about them, so these formation energies are the least settled."]}}